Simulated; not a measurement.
{"formula": "Mg2Mn(PO4)2", "space_group": "P2_1/c", "property": "surface energy and band edges", "of": {"face": "(1 1 -3)", "termination": "O (out of PO2), with 2 O at 0.86 Å, MgO2 at 1.09 Å, PO (out of PO2) at 1.23 Å and PO2 at 1.60 Å beneath it as cut"}, "method": {"name": "r²SCAN+U (U = 1.7 eV on Mn) on a slab", "program": "dft"}, "notes": ["The cut isn't flat, but goes round some atoms.", "The cut breaks 8.5 Mg–O (1.96 to 2.16 Å) and 5.1 Mn–O (2.13 to 2.18 Å) bonds per nm², for the two new faces together.", "With a U, the d or f electrons at a face may have several states, and no other was sought.", "The slab is bare and stoichiometric. A learned potential (PET-OMat) chose its cut and starting positions, from which r²SCAN+U relaxed it.", "The remaining notes are on the crystal's structure and ground state.", "In our tests on oxides of divalent Mn or Ni, the gap in r²SCAN with a U was mostly too narrow, by up to 1.8 eV.", "r²SCAN+U can choose the wrong magnetic order, or give one to a crystal that really has none."], "caution": "Some of these results are doubtful; see the notes after them.", "structure": {"cell": {"a": 5.095, "b": 8.413, "c": 8.977, "beta": 121.08}, "sites": [["Mg", "4e", 0.0126, 0.1406, 0.6071], ["Mn", "2a", 0, 0, 0], ["P", "4e", 0.3298, 0.6986, 0.2973], ["O", "4e", 0.1704, 0.6372, 0.7379], ["O", "4e", 0.1783, 0.5791, 0.1449], ["O", "4e", 0.2714, 0.6524, 0.4435], ["O", "4e", 0.3277, 0.2067, 0.1371]], "relaxed_in": "r²SCAN+U (U = 1.7 eV on Mn)", "starting_structure": "a calculated one from the Materials Project", "slab": {"atoms": 104, "thickness_A": 11.2, "surface_cell": {"a": 9.84, "b": 12.68, "gamma": 109.9}}}, "values": {"surface_energy_J_per_m2": null, "ionisation_energy_eV": null, "electron_affinity_eV": null}, "ground_state": {"method": "r²SCAN+U", "program": "dft", "energy_above_hull_meV_per_atom": 4, "magnetic_order": "antiferromagnetic"}, "notes_on_the_results": {"notes": ["More than 3.5 Å below the face, neighbouring atoms move 0.5 Å against each other as the slab relaxes, so it may no longer be a piece of this crystal. So its figures are unreliable, and none is given as a value.", "The remaining notes are on the crystal's structure and ground state.", "In rougher runs, whose k-points may differ, another magnetic order has nearly the lowest one's energy, and a gap in r²SCAN+U that is about 0.3 eV narrower."], "on_the_method": {"known_error": "None applies, since it gives no value."}}, "run_times": {"this_property": ["The learned potential PET-OMat, first guess at the structure, which DFT may not use (26 atoms): 13 s on 4 vCPUs (Intel Xeon).", "The learned potential PET-OMat, screening and relaxations of candidate slabs, 6 runs: from 7 s (at most 96 atoms) to 8.4 min (at most 96 atoms, 11 faces) on 16 vCPUs (AMD EPYC), summing to 25 min.", "r²SCAN+U relaxation in a fixed cell, 5 runs (spin-polarised, cell with vacuum): from 59 s (52 atoms, 8 k-points, 5 steps) to 6.4 min (208 atoms, 3 k-points, 9 steps) on 16 vCPUs (AMD EPYC), summing to 15 min.", "r²SCAN+U single point, 10 runs (spin-polarised): from 15 s (26 atoms, 40 k-points) to 4.8 min (208 atoms, 6 k-points, cell with vacuum) on 16 vCPUs (AMD EPYC), summing to 13 min.", "r²SCAN+U single point with band energies, 4 runs (spin-polarised): from 11 s (26 atoms, 20 k-points, bands at 1 k-point) to 9.7 min (208 atoms, 6 k-points, bands at 17 k-points, cell with vacuum) on 16 vCPUs (AMD EPYC), summing to 12 min.", "HSE06 single point with band energies (26 atoms, 20 k-points, bands at 1 k-point, spin-polarised): 47 s on 16 vCPUs (AMD EPYC).", "HSE06 single point (52 atoms, 6 k-points, spin-polarised, cell with vacuum): 45 min on 16 vCPUs (AMD EPYC).", "HSE06 single point (130 atoms, 2 k-points, spin-polarised, cell with vacuum): 77 min on 32 vCPUs (Intel Xeon).", "Together these used 71 vCPU-hours.", "These runs were for 3 cuts of its faces together."]}}